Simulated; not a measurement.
{"formula": "BaFeNpO5", "space_group": "C2/c", "property": "effective masses", "method": {"name": "r²SCAN+U without spin–orbit coupling or phonons, as the bare bands' conductivity masses, averaged over each edge's carriers at 300 K", "program": "The DFT code and BoltzTraP2 26.3.1"}, "notes": ["A carrier's mass is the harmonic mean over directions.", "The distance to the next band is the least at one k-point, among the states within 0.1 eV of the edge.", "A density-of-states mass is that of one band with both spins which would hold as many carriers.", "The moments are held in their order, which a real crystal may have lost at 300 K. Another order, even of nearly the same energy, can halve or double a heavy mass.", "These masses can depend strongly on the U, and with the same U two codes differed by a quarter in one of our tests. Real carriers in such a crystal may hop as small polarons, which are left out.", "In reality an actinide's 5f bands are much changed by spin–orbit coupling and by correlation, which are left out, so the figures for any edge that is made of them are only a rough guide.", "Coordinates of k are in the reciprocal axes of the conventional cell.", "The remaining notes are on the crystal's structure and ground state.", "A partly filled 5f shell has several states in r²SCAN, and a calculation can end in one that is up to 0.1 eV per atom above the lowest, with another gap and another ranking of the magnetic orders.", "The ground state's moments on neptunium are the spins alone, without the orbital moments that spin–orbit coupling brings. The real moments on neptunium, and their order, may be quite different, or they may vanish.", "r²SCAN puts the filled 5f levels of neptunium too high and the empty ones too low, so the real gap may be much wider than r²SCAN's, as it was by 1.5 to 2 eV in our tests of three dioxides.", "With spin–orbit coupling a gap in r²SCAN+U is usually too narrow, so it needn't be nearer the real one than the gap without.", "r²SCAN+U can choose the wrong magnetic order, or give one to a crystal that really has none."], "caution": "Some of these results are doubtful; see the notes after them.", "values": {"electron_mass_mₑ": 2.3, "electron_masses_by_direction_mₑ": {"at 2° from c": 1.0, "along b": 5.5, "at 2° from the normal to the bc plane": 8.2}, "electron_density_of_states_mass_mₑ": 1.8, "effective_density_of_conduction_states_at_300_K_per_cm3": 6.1e+19, "conduction_bottom_at": "Γ", "distance_to_the_next_conduction_band_of_its_spin_eV": 0.1, "distance_to_the_conduction_bottom_of_the_other_spin_eV": 0.32, "hole_mass_mₑ": 9.4, "hole_masses_by_direction_mₑ": {"along b": 6.3, "at 19° from the normal to the bc plane": 8.3, "at 19° from c": 25}, "hole_density_of_states_mass_mₑ": 8.1, "effective_density_of_valence_states_at_300_K_per_cm3": 5.8e+20, "valence_top_at": "near k = (0.2, 0, −0.45)", "distance_to_the_next_valence_band_of_its_spin_eV": 0.0, "distance_to_the_valence_top_of_the_other_spin_eV": 0.89}, "structure": {"cell": {"a": 6.916, "b": 9.981, "c": 7.995, "beta": 111.11}, "sites": [["Ba", "4e", 0, 0.3291, 0.25], ["Fe", "4e", 0, 0.6844, 0.25], ["Np", "4a", 0, 0, 0], ["O", "4e", 0, 0.0656, 0.25], ["O", "8f", 0.08, 0.1933, 0.5895], ["O", "8f", 0.1949, 0.4479, 0.917]], "relaxed_in": "r²SCAN+U (U = 2.5 eV on Fe)", "starting_structure": "a calculated one from the Alexandria database"}, "ground_state": {"method": "r²SCAN+U", "program": "dft", "energy_above_hull_meV_per_atom": 92, "magnetic_order": "ferromagnetic"}, "notes_on_the_results": {"notes": ["HSE06 puts the valence top at Γ, so the holes' masses may differ from these.", "The gap of these bands, 0.76 eV, is well under HSE06's, 1.41, so their edges may be other states than the real ones, or have other shapes."], "on_the_method": {"known_error": "We have no test on magnets or on bands as narrow as its holes', whose masses depend strongly on the functional and the U, and whose real carriers often hop as small polarons."}}, "run_times": {"this_property": ["r²SCAN+U single point with band energies, 6 runs (16 atoms, 192 k-points, spin-polarised): from 69 s (bands at 1 k-point) to 2.6 min (bands at 320 k-points) on 16 vCPUs (Intel Xeon), summing to 12 min.", "BoltzTraP2, band interpolation and Boltzmann transport (16 atoms, 8 bands, 591 irreducible k-points): 9 s on 4 vCPUs (AMD EPYC).", "Together these used 3.3 vCPU-hours."]}}